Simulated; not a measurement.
{"formula": "LiFeGeO4", "space_group": "Imma", "property": "effective masses", "method": {"name": "r²SCAN+U without spin–orbit coupling or phonons, as the bare bands' conductivity masses, averaged over each edge's carriers at 300 K", "program": "The DFT code and BoltzTraP2 26.3.1", "known_error": "We have no test on magnets, whose masses depend strongly on the functional and the U."}, "notes": ["A carrier's mass is the harmonic mean over directions.", "The distance to the next band is the least at one k-point, among the states within 0.1 eV of the edge.", "The moments are held in their order, which a real crystal may have lost at 300 K. Another order, even of nearly the same energy, can halve or double a heavy mass.", "Values are capped at 50 mₑ. A heavier mass is only rough, and the interpolation's noise can make it far too light.", "These masses can depend strongly on the U, and with the same U two codes differed by a quarter in one of our tests. Real carriers in such a crystal may hop as small polarons, which are left out.", "The remaining notes are on the crystal's structure and ground state.", "In our tests on oxides, the gap in r²SCAN with a U missed measured ones by 0.5 eV on average, and was about as often too wide as too narrow.", "r²SCAN+U can choose the wrong magnetic order, or give one to a crystal that really has none."], "structure": {"cell": {"a": 5.763, "b": 5.929, "c": 8.34}, "sites": [["Li", "4e", 0, 0.25, 0.6163], ["Fe", "4a", 0, 0, 0], ["Ge", "4c", 0.25, 0.25, 0.25], ["O", "8h", 0, 0.0328, 0.2452], ["O", "8i", 0.2348, 0.25, 0.0243]], "relaxed_in": "r²SCAN+U (U = 2.5 eV on Fe)", "starting_structure": "a calculated one, made by putting other elements into a structure from the Materials Project or the Crystallography Open Database and relaxing it with the learned potential PET-OMat"}, "values": {"electron_mass_mₑ": 2.8, "electron_masses_by_direction_mₑ": {"along b": 1.0, "along a": 21, "along c": 29}, "electron_density_of_states_mass_mₑ": 4.3, "effective_density_of_conduction_states_at_300_K_per_cm3": 2.2e+20, "distance_to_the_next_conduction_band_of_its_spin_eV": 0.28, "hole_mass_mₑ": 2.4, "hole_masses_by_direction_mₑ": {"along b": 0.83, "along a": 30, "along c": "over 50"}, "hole_density_of_states_mass_mₑ": 6.2, "effective_density_of_valence_states_at_300_K_per_cm3": 3.9e+20, "distance_to_the_next_valence_band_of_its_spin_eV": 0.18}, "ground_state": {"method": "r²SCAN+U", "program": "dft", "energy_above_hull_meV_per_atom": 20, "magnetic_order": "antiferromagnetic"}, "notes_on_the_results": {"notes": ["Holes: 0.83 mₑ along b, 30.0 along a and 160 along c, with a harmonic mean of 2.40. Their density-of-states mass, with all bands and valleys, is 6.23 mₑ. At the edge's own wavevector, the next band of its spin lies 0.25 eV lower. Among the states within 0.1 eV of the edge, that vertical distance falls to about 0.18 eV.", "The magnetic cell is twice as large as the crystal's primitive cell. That folds the bands, so the next band can be the same one, brought from another wavevector."]}, "run_times": {"this_property": ["r²SCAN+U single point with band energies, 5 runs (28 atoms, 150 k-points, spin-polarised): from 39 s (bands at 45 k-points) to 88 s (bands at 320 k-points) on 16 vCPUs, summing to 4.9 min.", "BoltzTraP2, band interpolation and Boltzmann transport (28 atoms, 12 bands, 408 irreducible k-points): 5 s on 4 vCPUs (AMD EPYC).", "Together these used 79 vCPU-minutes."]}}